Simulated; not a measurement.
{"formula": "Sr3ReO6", "space_group": "P2_1/c", "property": "Bader charges", "method": {"name": "r²SCAN, with Bader's analysis of the density", "program": "our DFT code", "known_error": "In our tests on over 100 crystals, our DFT code's and VASP's mean charges of an element differed by 0.01 e in the median, and by about 0.3 e at most, in perchlorates, where our DFT code's match a calculation with all the electrons."}, "notes": ["A Bader charge is not an oxidation state: in a salt it's usually smaller, and in an alloy it also counts how the atoms share the space.", "Our own script averages the atoms' charges, and gives any maximum of the density on a bond between two like atoms of a non-metal or metalloid to those atoms.", "Electrons between the atoms, as in an electride, count as an atom's unless the density has a maximum there.", "The values leave out spin–orbit coupling.", "The remaining notes are on the crystal's structure and ground state.", "Without a U, r²SCAN can turn an insulating oxide or halide with moments into a metal.", "The magnetic orders were compared without spin–orbit coupling, which is strong on Re, and can change which is lowest.", "r²SCAN can give a metal moments that are too large, or that the real one lacks, and can choose the wrong order."], "caution": "The crystal's structure or ground state is in some doubt; see the notes after the results.", "values": {"mean_charges_e": {"Sr": 1.61, "Re": 2.86, "O": -1.28}, "mean_basin_volumes_Å3": {"Sr": 16.6, "Re": 9.3, "O": 14.6}}, "structure": {"cell": {"a": 5.796, "b": 6.054, "c": 10.125, "beta": 124.32}, "sites": [["Sr", "2a", 0, 0, 0], ["Sr", "4e", 0.2604, 0.053, 0.7483], ["Re", "2d", 0.5, 0, 0.5], ["O", "4e", 0.1828, 0.0435, 0.2815], ["O", "4e", 0.2721, 0.6685, 0.0407], ["O", "4e", 0.3953, 0.2329, 0.0625]], "relaxed_in": "r²SCAN", "starting_structure": "a calculated one from the Open Quantum Materials Database"}, "ground_state": {"method": "r²SCAN", "program": "our DFT code", "energy_above_hull_meV_per_atom": 24, "magnetic_order": "ferromagnetic", "kind_of_order_is_decided_in_this_method": false}, "notes_on_the_results": {"notes": ["The remaining notes are on the crystal's structure and ground state.", "The magnetic order is undecided, since the lowest states are too close to rank with confidence.", "The gap depends on the order: in r²SCAN and on the same k-points, another state, with opposed spins and no net moment, has a gap of 0.21 eV.", "Spin–orbit coupling takes the ground state's density of states at the Fermi level from 0.09 to 0.16 per eV per atom."]}, "run_times": {"this_property": ["Our DFT code, r²SCAN single point with Bader charges (20 atoms, 288 k-points, spin-polarised): 32 s on 16 vCPUs (AMD EPYC)."]}}